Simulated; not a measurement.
{"property": "adsorption energy", "adsorbate": "NF3", "adsorbate_name": "nitrogen trifluoride", "adsorbate_formula": "F3N", "surface": "bare CoSi₂(111), ending in a Si–Co–Si trilayer", "series": ["Adsorption of fluorinating gases on bare CoSi₂(111), ending in a Si–Co–Si trilayer, changing the gas", "Adsorption of the compounds MF3 on bare CoSi₂(111), ending in a Si–Co–Si trilayer, changing the central atom M", "Adsorption of NF3 on bare silicides and aluminides, changing the compound"], "definition": "The energy of the slab with one adsorbate, less those of the relaxed clean slab and the free adsorbate, so that a negative one means binding. It has no zero-point, thermal or spin–orbit term.", "method": "Plane-wave PAW DFT, with a dipole correction and Gaussian smearing of 0.2 eV, extrapolated to none. r²SCAN+rVV10 relaxed the slabs at a cutoff of 570 eV with a shifted 3×3 mesh. rev-vdW-DF2 and vdW-DF2 each relaxed the lowest structure and its references again, with no search of its own (so a looser form may be lower in it) and with the slab scaled to its own lattice, at 510 eV (570 for vdW-DF2). The free adsorbate is in a box, at Γ with 0.01 eV of smearing. The DFT code's cutoffs are the middle of a smooth edge, and its single points have its search for lower electronic states. The slab's runs have no spin.", "slab": "The slab was cut from the bulk crystal, with 3 Si–Co–Si trilayers. The lowest is held at the bulk's places. Its cell has 54 Si and 27 Co, and one adsorbate on one side, which is 0.91 per nm².", "search": "The learned potential PET-MAD with D3 and another learned potential proposed poses from 208 starts and 48 further moves. DFT took a few steps in 13 trials, and went on to relax 6. The search was for the whole molecule, and didn't look for its reactions, whose products may lie much lower. Starts were put in contact, so a barrier may lie between the gas and a structure here.", "known_errors": "This sort of face wasn't checked against measurements. On others r²SCAN+rVV10 mostly bound small adsorbates too strongly, with mean errors of 23% for atoms, radicals and CO on bare metals, 31% for other molecules there and 41% on bare conducting compounds. Against the RPA on its own structures, on Cu, Ru, Mo and TiN, r²SCAN+rVV10 bound molecules more strongly by 0.42 eV on average (44%, in 38 cases), and atoms and radicals by 0.45 eV (12%, in 17). rev-vdW-DF2 did so by 21% and 13%. In 70 random cases, two searches that were at least as thorough as this one differed by over 0.05 eV in five (by up to 1.2 eV, or about 50%), and in a sixth only one of them found a minimum with the molecule whole. So a lower structure is missed in a few per cent or more. In 25 cases, 1.3 to 2 times the area moved the energy by 0.02 eV on average (1%), and 0.19 at most. On ten metallic faces two more held layers moved CO's and O's energies by 0.06 eV on average (2%), and by 0.13 at most.", "adsorption_energy_eV": {"r²SCAN+rVV10": -0.17, "rev-vdW-DF2": -0.14, "vdW-DF2": -0.17}, "agreement": "The 3 functionals agree on the sign. They span 0.03 eV, or 18% of r²SCAN+rVV10's value.", "lower_product_from_another_start": {"about": "So in r²SCAN+rVV10 the whole adsorbate is at best metastable. The barrier to this wasn't calculated and may be high, and other products may lie lower.", "binding": "It is split into N (bonded to the surface's Co and Si) and 3 × F (bonded to the surface's Si). Within the adsorbate 3 F–N bonds opened.", "energy_from_the_same_zero_eV": {"r²SCAN+rVV10": -11.09, "rev-vdW-DF2": -10.27, "vdW-DF2": -10.51}}, "in_r²SCAN+rVV10": {"geometry": {"about": "A bond here is a distance within 0.4 Å of the sum of two covalent radii, or 0.3 Å with H.", "binding": "No atom of it is within bonding distance of the surface, and it has no ordinary hydrogen bond.", "pair_that_comes_nearest_to_a_bond_ang": {"adsorbate N to surface Si": 3.62}, "height_of_its_lowest_N_over_the_outermost_Si_ang": 2.92, "its_most_changed_bonds_free_and_adsorbed_ang": {"F–N": [[1.381, 1.382], [1.381, 1.382], [1.381, 1.382]]}, "largest_move_in_the_slab_but_for_H_ang": {"Si": 0.01}, "shortest_distance_to_its_periodic_images_ang": 9.13}, "parts_of_the_energy_eV": {"straining_the_slab": 0.0, "straining_the_adsorbate": 0.0, "joining_the_two_in_those_shapes": -0.17}, "rVV10's_term_within_the_whole_eV": -0.13, "bader_charges_e": {"net_on_the_adsorbate's_atoms": -0.03}, "dipole_of_the_free_adsorbate_debye": 0.22, "work_function_clean_and_covered_eV": [5.33, 5.37], "vibrations": {"about": "Harmonic and unscaled. The slab is fixed. Modes against the surface are rough, and those under 100 cm⁻¹ aren't listed.", "free_per_cm": [1048, 856, 853, 647, 484, 484], "adsorbed_per_cm": [1033, 844, 843, 645, 482, 482], "change_of_zero_point_energy_on_adsorption_eV": 0.01}, "structure": {"about": "In Å, from the slab's nearest atom, with z along the outward normal.", "cell_ang": [[11.259, 0.0, 0.0], [-5.629, 9.75, 0.0], [0.0, 0.0, 25.0]], "adsorbate": ["N 0.05 2.13 2.92", "F 1.19 2.63 3.52", "F -0.94 2.85 3.57", "F -0.07 0.89 3.52"], "nearest_atoms_of_the_slab": ["Si 0.00 0.00 0.00", "Si 1.88 3.25 0.00", "Si -1.88 3.25 0.00", "Co 1.88 1.08 -0.66", "Co -1.87 1.08 -0.65", "Co 0.00 4.33 -0.65", "Si 0.00 2.17 -1.44", "Si 3.75 0.00 0.01", "Si -3.75 0.00 0.01", "Co 0.00 -2.17 -0.65"]}}, "as_the_other_functionals_relaxed_it": {"rev-vdW-DF2": {"lattice_longer_by_percent": 0.8, "distance_from_its_N_to_Si_ang": 3.69}, "vdW-DF2": {"lattice_longer_by_percent": 3.1, "distance_from_its_N_to_Si_ang": 3.74}}, "orbital_levels_from_the_vacuum_eV": {"about": "An empty level within 1.2 eV of the vacuum is left out.", "r²SCAN+rVV10": {"free_adsorbate": {"highest_filled": -9.03}}}, "runs_below": "They are those on the slab with its adsorbate, and any that ran out of memory. The references' had like inputs, and are left out with their warnings. The first steps were stopped after six on purpose, which the DFT code can call a failure.", "run_times": ["relaxations with a learned potential, and not DFT (85 atoms): 7 s on one shared H100.", "search for poses with the learned potential PET-MAD-S 1.6.0 and D3 (85 atoms): 969 s on 16 vCPUs (Intel Xeon).", "r²SCAN+rVV10 first steps from several poses in the DFT code, 4 runs (85 atoms): 378 to 1,587 s each on 8 vCPUs (AMD EPYC, Intel Xeon).", "r²SCAN+rVV10 relaxation, 5 runs (85 atoms): 90 to 1,237 s each on 8 vCPUs (AMD EPYC, Intel Xeon).", "r²SCAN+rVV10 forces at displaced structures, for vibrations, in the DFT code (85 atoms): 3,570 s on 8 vCPUs (Intel Xeon).", "r²SCAN+rVV10 single point, 5 runs (85 atoms): 253 to 730 s each on 8 vCPUs (AMD EPYC, Intel Xeon).", "rev-vdW-DF2 relaxation, 2 runs (85 atoms): 213 to 248 s each on 8 vCPUs (AMD EPYC).", "rev-vdW-DF2 single point, 2 runs (85 atoms): 93 to 119 s each on 8 vCPUs (AMD EPYC, Intel Xeon).", "vdW-DF2 relaxation, 2 runs (85 atoms): 350 to 599 s each on 8 vCPUs (AMD EPYC, Intel Xeon).", "vdW-DF2 single point, 2 runs (85 atoms): 232 to 254 s each on 8 vCPUs (Intel Xeon)."]}